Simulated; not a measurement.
{"formula": "C12H21N2NaS", "space_group": "P-1", "property": "refractive index and optical absorption", "method": {"name": "r²SCAN+rVV10 by independent particles, moved to HSE06's gap, without excitons, local fields, phonons or spin–orbit coupling", "program": "dft", "known_error": "In our tests on 54 crystals with direct gaps over 1.2 eV, it missed the refractive index measured below the gap by 3% on average, while Abbe numbers were about a quarter too high, and absorption near the edge was often only half the measured."}, "notes": ["Local fields would lower the index and the absorption most for light polarised perpendicular to its chains.", "Coordinates of k are in the reciprocal axes of the conventional cell.", "The remaining notes are on the crystal's structure and ground state.", "The gap in r²SCAN+rVV10 is typically 20 to 30% too narrow, by our tests."], "values": {"refractive_index_at_long_wavelengths": 1.72, "electronic_permittivity": 2.94, "refractive_index_at_589_nm": 1.76, "refractive_index_at_589_nm_by_polarisation": {"at 31° from b": 1.6, "nearly perpendicular to the bc plane": 1.75, "at 8° from c": 1.91}, "birefringence_at_long_wavelengths": 0.252, "birefringence_at_589_nm": 0.303, "abbe_number": 21, "onset_of_direct_absorption_at_1_per_μm_eV": 4.06, "onset_above_band_gap_eV": 0.05, "onset_of_direct_absorption_at_10_per_μm_eV": 4.07, "direct_absorption_at_589_nm_per_μm": 0, "efficiency_of_an_ideal_solar_cell_0.5_μm_thick_by_direct_absorption_percent": 0.0}, "structure": {"cell": {"a": 5.891, "b": 10.936, "c": 11.636, "alpha": 62.13, "beta": 87.03, "gamma": 81.14}, "sites": [["Na", "2i", 0.2085, 0.1532, 0.4073], ["C", "2i", 0.0148, 0.1109, 0.8023], ["C", "2i", 0.0204, 0.8911, 0.3139], ["C", "2i", 0.0787, 0.5211, 0.6971], ["C", "2i", 0.169, 0.8552, 0.1327], ["C", "2i", 0.1754, 0.2178, 0.0876], ["C", "2i", 0.2359, 0.4093, 0.1206], ["C", "2i", 0.2416, 0.8589, 0.3703], ["C", "2i", 0.2565, 0.4448, 0.4256], ["C", "2i", 0.2977, 0.4606, 0.2139], ["C", "2i", 0.3892, 0.8239, 0.1862], ["C", "2i", 0.425, 0.8258, 0.3023], ["C", "2i", 0.4578, 0.7807, 0.8383], ["N", "2i", 0.1603, 0.4123, 0.3314], ["N", "2i", 0.2954, 0.2583, 0.1681], ["H", "2i", -0.0097, 0.2359, 0.0993], ["H", "2i", 0.0511, 0.4354, 0.1008], ["H", "2i", 0.0936, 0.4064, 0.7377], ["H", "2i", 0.1257, 0.077, 0.6403], ["H", "2i", 0.1572, 0.5447, 0.7658], ["H", "2i", 0.1406, 0.855, 0.0415], ["H", "2i", 0.1873, 0.0836, 0.8436], ["H", "2i", 0.1758, 0.5627, 0.608], ["H", "2i", 0.1593, 0.4034, 0.5149], ["H", "2i", 0.2277, 0.1071, 0.1167], ["H", "2i", 0.2124, 0.2788, -0.0165], ["H", "2i", 0.2484, 0.5585, 0.3887], ["H", "2i", 0.2778, 0.576, 0.1621], ["H", "2i", 0.3181, 0.4666, 0.0263], ["H", "2i", 0.3622, 0.7514, 0.7795], ["H", "2i", 0.3998, 0.73, 0.9397], ["H", "2i", 0.435, 0.395, 0.4478], ["H", "2i", 0.4025, 0.1995, 0.6574], ["H", "2i", 0.4184, 0.8939, 0.8005], ["H", "2i", 0.4778, 0.4229, 0.2454], ["H", "2i", 0.4648, 0.2029, 0.8629], ["S", "2i", 0.2879, 0.8598, 0.5177]], "relaxed_in": "r²SCAN+rVV10", "starting_structure": "a measured one from the Crystallography Open Database"}, "ground_state": {"method": "r²SCAN+rVV10", "program": "dft", "energy_above_hull_meV_per_atom": 129, "magnetic_order": "none"}, "notes_on_the_results": {"notes": ["Every transition is moved up by 0.73 eV, which makes the least direct gap 4.06 eV, as in HSE06. The band gap in HSE06 is 4.01 eV, and without phonons nothing is absorbed between the two.", "The transition across r²SCAN+rVV10's least direct gap, at a point near k = (−0.21, 0.17, 0.28), is weak: its Kane energy 2|p|²/m is 0.29 eV, as a mean over polarisations. The first transition at that point whose mean Kane energy is 1 eV or more lies 0.20 eV higher. But absorption is strong just above that gap, so the transition across the least direct gap doesn't describe the edge.", "Some polarisation reaches 1 per μm at 4.06 eV, and at 4.19 eV all of them do, a spread of 0.13 eV. The first polarisation lies at 21° from c and the last at 36° from b, 89° apart.", "Up to 11 eV, the mean ε₂, smoothed, has peaks of 3.0 at 4.3 eV, 3.3 at 6.2 eV and 2.0 at 6.8 eV.", "The onsets share the error of HSE06's gap. In our tests on crystals other than halides to which it gave 4 to 6 eV, HSE06 missed 14 measured band gaps by 0.4 eV on average, nearly always too narrow, and 28 edges of absorption by as much, either way.", "The remaining notes are on the crystal's structure and ground state.", "Its volume ends 6% smaller than in the measured structure from which it began. The calculation leaves out thermal and zero-point expansion."]}, "run_times": {"this_property": ["HSE06 single point with band energies (74 atoms, 12 k-points, bands at 6 k-points): 50 s on 32 vCPUs (AMD EPYC).", "r²SCAN+rVV10 single point with independent-particle optics, 2 runs (74 atoms, 36 k-points): 54 s (1 k-point for the optics, 100 empty bands) and 10 min (167 empty bands) on 16 vCPUs (AMD EPYC).", "Together these used 3.4 vCPU-hours."]}}